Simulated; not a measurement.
{"formula": "SrLaCrO4", "space_group": "I4mm", "property": "surface energy and band edges", "of": {"face": "(1 0 3)", "terminations": ["half a plane of O, with La at 1.18 Å beneath it as cut", "half a plane of O, with Sr at 1.17 Å beneath it as cut"]}, "method": {"name": "r²SCAN+U (U = 1 eV on Cr) on a slab", "program": "dft"}, "notes": ["The cut leaves half of one plane on each side, and a face that ends in a whole plane can have very different values.", "The slab's two sides differ, so its energy and stress are their means, and any pair of numbers is in the order of the terminations.", "With a U, the d or f electrons at a face may have several states, and no other was sought.", "The slab is bare and stoichiometric. A learned potential (PET-OMat) chose its cut.", "The remaining notes are on the crystal's structure and ground state.", "In our tests on oxides, the gap in r²SCAN with a U missed measured ones by 0.5 eV on average, and was about as often too wide as too narrow.", "r²SCAN+U can choose the wrong magnetic order, or give one to a crystal that really has none."], "caution": "Some of these results are doubtful; see the notes after them.", "values": {"mean_surface_energy_J_per_m2": null, "ionisation_energy_eV": null, "electron_affinity_eV": null}, "structure": {"cell": {"a": 3.871, "c": 12.416}, "sites": [["Sr", "2a", 0, 0, 0], ["La", "2a", 0, 0, 0.2824], ["Cr", "2a", 0, 0, 0.6387], ["O", "2a", 0, 0, 0.4724], ["O", "2a", 0, 0, 0.804], ["O", "4b", 0, 0.5, 0.1458]], "relaxed_in": "r²SCAN+U (U = 1 eV on Cr)", "starting_structure": "a calculated one, made by putting other elements into a structure from the Materials Project or the Crystallography Open Database and relaxing it with the learned potential PET-OMat", "slab": {"atoms": 84, "thickness_A": 17.0, "surface_cell": {"a": 7.74, "b": 8.72, "gamma": 77.2}}}, "ground_state": {"method": "r²SCAN+U", "program": "dft", "energy_above_hull_meV_per_atom": 0, "magnetic_order": "antiferromagnetic"}, "notes_on_the_results": {"notes": ["Those differ slightly, which adds to the error of any difference between the runs, and can by itself fail a check.", "As cut, the slab has an electric field inside, from a polar cut or from charge that passes between its sides, and it wasn't relaxed. Another termination of this face needn't have one. Such a field tilts a slab's levels, and makes its energy depend on its thickness. So its figures are unreliable, and none is given as a value.", "The cut breaks 16.7 Sr–O (2.43 to 2.76 Å), 9.1 La–O (2.57 to 2.75 Å) and 7.6 Cr–O (1.94 to 2.06 Å) bonds per nm², for the two new faces together."], "on_the_method": {"known_error": "None applies, since it gives no value."}}, "run_times": {"this_property": ["The learned potential PET-OMat, first guess at the structure, which DFT may not use (14 atoms): 10 s on 4 vCPUs (AMD EPYC).", "The learned potential PET-OMat, screening and relaxations of candidate slabs, 6 runs: from 71 s (at most 96 atoms, 1 face) to 5.0 min (at most 96 atoms, 10 faces) on 16 vCPUs (AMD EPYC), summing to 16 min.", "r²SCAN+U single point, 2 runs (42 atoms, spin-polarised, cell with vacuum): 2.8 min (16 k-points) and 15 min (100 k-points) on 16 vCPUs (AMD EPYC).", "r²SCAN+U single point, 4 runs (14 atoms, spin-polarised): from 14 s (4×4×4 k-mesh) to 22 s (81 k-points) on 4 vCPUs (AMD EPYC), summing to 73 s.", "r²SCAN+U single point, 18 runs (spin-polarised): from 14 s (14 atoms, 78 k-points) to 15 min (70 atoms, 56 k-points, cell with vacuum) on 16 vCPUs, summing to 66 min.", "r²SCAN+U relaxation in a fixed cell, 4 runs (spin-polarised, cell with vacuum): from 42 s (28 atoms, 9 k-points, 6 steps) to 8.0 min (126 atoms, 6 k-points, 7 steps) on 16 vCPUs, summing to 12 min.", "r²SCAN+U single point with band energies, 2 runs (spin-polarised, cell with vacuum): 2.3 min (42 atoms, 12 k-points, bands at 29 k-points) and 7.7 min (126 atoms, 6 k-points, bands at 14 k-points) on 16 vCPUs (AMD EPYC).", "r²SCAN+U single point with band energies (14 atoms, 36 k-points, bands at 1 k-point, spin-polarised): 11 s on 4 vCPUs (AMD EPYC).", "HSE06 single point (14 atoms, 36 k-points, spin-polarised): 13 s on 16 vCPUs (AMD EPYC).", "HSE06 single point, 2 runs (spin-polarised, cell with vacuum): 83 s (28 atoms, 6 k-points) and 4.2 min (84 atoms, 2 k-points) on 16 vCPUs (AMD EPYC).", "Together these used 34 vCPU-hours.", "These runs were for 7 cuts of its faces together."]}}